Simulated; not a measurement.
{"formula": "Ba2La2Co4O11", "space_group": "Pmmm", "property": "surface energy and band edges", "of": {"face": "(0 0 1)", "terminations": ["Co2O3, with 2 O at 1.82 Å beneath it as cut", "2 O, with Ba at 0.10 Å beneath it as cut"]}, "method": {"name": "r²SCAN on a slab, with HSE06 for the band edges that are marked so", "program": "dft", "known_error": "Magnets with a gap are untested, and on ten faces of other crystals ionisation energies were on average 0.8 eV too low in r²SCAN and 0.4 eV off in HSE06, and up to 1.7 and 1.1 too low."}, "notes": ["The slab was started in the crystal's magnetic order, and no other was tried at the face.", "The moments are sizes, for each element's outermost atoms, however deep those lie. Each is within a sphere whose radius is about 0.4 of its atom's shortest bond, so a change in that bond at the face changes the value by that alone.", "The cut breaks 12.9 Ba–O (2.79 to 2.97 Å), 6.5 Co–O (1.84 Å) and 6.5 La–O (2.57 Å) bonds per nm², for the two new faces together.", "The slab's two sides differ, so its energy and stress are their means, and any pair of numbers is in the order of the terminations.", "The slab's atoms weren't shaken in DFT, so any distortion that orders the orbitals at the face may have been missed. In our tests with a U on six faces whose ions have a choice of orbitals, shaking lowered two surface energies, by 12 and 23%.", "The slab is bare and stoichiometric. A learned potential (PET-OMat) chose its cut and starting positions, from which r²SCAN relaxed it, with its middle held. A reconstruction may have been missed.", "The remaining notes are on the crystal's structure and ground state.", "r²SCAN can choose the wrong magnetic order, or give one to a crystal that really has none."], "caution": "Some of these results are doubtful; see the notes after them.", "structure": {"cell": {"a": 4.056, "b": 7.623, "c": 7.792}, "sites": [["Ba", "2q", 0, 0, 0.2539], ["La", "2r", 0, 0.5, 0.2367], ["Co", "2o", 0.5, 0.2502, 0], ["Co", "2p", 0.5, 0.2501, 0.5], ["O", "1b", 0.5, 0, 0], ["O", "1d", 0.5, 0, 0.5], ["O", "1f", 0.5, 0.5, 0], ["O", "2m", 0, 0.2639, 0], ["O", "2n", 0, 0.2967, 0.5], ["O", "4v", 0.5, 0.2899, 0.2669]], "relaxed_in": "r²SCAN", "starting_structure": "a calculated one from the Open Quantum Materials Database", "slab": {"atoms": 114, "thickness_A": 23.4, "surface_cell": {"a": 7.62, "b": 8.11, "gamma": 90.0}}}, "values": {"mean_surface_energy_J_per_m2": 1.03, "ionisation_energy_eV": [5.52, 2.84], "electron_affinity_eV": [5.23, 2.55], "ionisation_energy_hse06_eV": [6.41, 3.87], "electron_affinity_hse06_eV": [4.15, 1.61], "mean_tensile_surface_stress_averaged_over_directions_N_per_m": 1.1, "outer_atoms_move_out_from_slab_middle_A": [{"O": {"least": -0.04, "greatest": 0.25}, "Co": 0.03}, {"O": 0.01}], "moment_within_spheres_of_topmost_atoms_μB": [{"Co": 2.46}, {"Co": 2.71}], "their_moment_within_spheres_in_the_crystal_μB": [{"Co": 2.61}, {"Co": 2.71}]}, "ground_state": {"method": "r²SCAN", "program": "dft", "energy_above_hull_meV_per_atom": 25, "magnetic_order": "antiferromagnetic"}, "notes_on_the_results": {"notes": ["Those differ slightly, which adds to the error of any difference between the runs, and can by itself fail a check.", "The surface stress isn't converged with thickness: a thinner slab gives 1.8 N/m.", "In r²SCAN+U (U = 2.3 eV on Co) the crystal is a metal. Here it's relaxed and cut without the U, which our slabs keep only for closed shells, or for magnets with a clear gap. The slab's d or f electrons may still have settled in other orbitals than the crystal's, which isn't checked directly.", "The remaining notes are on the crystal's structure and ground state.", "Without a U, the gap in r²SCAN of a compound with moments on an open d shell can be several times too narrow."]}, "run_times": {"this_property": ["The learned potential PET-OMat, first guess at the structure, which DFT may not use (38 atoms): 15 s on 4 vCPUs (Intel Xeon).", "The learned potential PET-OMat, screening and relaxations of candidate slabs, 4 runs: from 2.1 min (at most 96 atoms, 1 face) to 7.7 min (at most 200 atoms, 6 faces) on 16 vCPUs (AMD EPYC), summing to 17 min.", "r²SCAN single point, 12 runs (spin-polarised): from 23 s (38 atoms, 84 k-points) to 5.8 min (114 atoms, 16 k-points, cell with vacuum) on 16 vCPUs (AMD EPYC), summing to 27 min.", "r²SCAN relaxation in a fixed cell, 5 runs (9 k-points, spin-polarised, cell with vacuum): from 1.9 min (76 atoms, 8 steps) to 10 min (114 atoms, 15 steps) on 16 vCPUs (AMD EPYC), summing to 26 min.", "r²SCAN relaxation in a fixed cell, with its SCF unconverged (76 atoms, 25 k-points, spin-polarised, cell with vacuum): 34 min on 16 vCPUs (AMD EPYC).", "r²SCAN relaxation in a fixed cell (76 atoms, 25 k-points, spin-polarised, cell with vacuum, 10 steps): 4.1 h on 32 vCPUs (AMD EPYC).", "r²SCAN relaxation in a fixed cell (114 atoms, 25 k-points, spin-polarised, cell with vacuum, 7 steps): 4.7 h on 16 vCPUs (AMD EPYC).", "r²SCAN single point, 2 runs (76 atoms, spin-polarised, cell with vacuum): 7.1 min (9 k-points) and 32 min (49 k-points) on 16 vCPUs (AMD EPYC).", "r²SCAN single point (114 atoms, 49 k-points, spin-polarised, cell with vacuum): 71 min on 32 vCPUs (AMD EPYC).", "HSE06 single point with band energies (38 atoms, 3×3×3 k-mesh, bands at 3 k-points, spin-polarised): 56 s on 32 vCPUs (AMD EPYC).", "r²SCAN single point with band energies, 4 runs (spin-polarised): from 10 s (38 atoms, 3×3×3 k-mesh, bands at 1 k-point) to 8.6 min (114 atoms, 16 k-points, bands at 16 k-points, cell with vacuum) on 16 vCPUs (AMD EPYC), summing to 15 min.", "HSE06 single point (76 atoms, 9 k-points, spin-polarised, cell with vacuum): 12 min on 32 vCPUs (AMD EPYC).", "HSE06 single point, 2 runs (76 atoms, spin-polarised, cell with vacuum): 11 min (4 k-points) and 16 min (6 k-points) on 16 vCPUs (AMD EPYC).", "Together these used 301 vCPU-hours.", "These runs were for 3 cuts of its faces together."]}}